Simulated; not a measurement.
{"material": "amorphous Y₀.₉Ti₀.₁O₁.₅₅ on 4H-SiC", "family": "amorphous insulators on GaN and silicon carbide", "design": {"channel": "4H-SiC", "host": "Y", "guest": "Ti", "share": 0.1, "nitrogen": 0}, "what": "one cell of amorphous Y₀.₉Ti₀.₁O₁.₅₅", "formula": "Ti4Y36O62", "method": "Quenched from the melt with the learned potential PET-MAD, which also gave the vibrations, and relaxed with its cell in r²SCAN (our DFT code). The gap with vibrations is from one snapshot, so its difference from the gap at rest is noisy. A gap is at Γ. It passes over one filled level for every 20 anions, and up to as many empty ones that are spread over fewer than ten atoms. The optical permittivity is from r²SCAN in VASP.", "check_against_measurements": {"summary": "Barriers for holes were compared with 18 photoemission values from three groups, mostly of simple oxides on GaN. A change of insulator within one group's values was 0.63 eV off, against 1.03 eV for predicting no change, but among the metal oxides alone it was hardly better than predicting no change. Barriers for electrons failed the same check (1.6 eV off, no better than no change), and oxynitrides, the interface's own dipole and the other properties are unchecked.", "properties": {"barrier for holes": {"bar": "missed, with an error in a change of 0.63 eV, where 0.5 was allowed and predicting no change gives 1.03", "least_change_taken_as_resolved": "0.65 eV"}}, "failed": {"barrier for electrons": "an error in a change of 1.63 eV, against a bar of 0.50 and 1.60 for predicting no change"}}, "known_limit": "Against 12 measured cases on GaN and SiC, ten of this method's conduction edges were within about 0.8 eV, as often high as low. MgO's was about 3 eV too low, and that of an oxide of Al and Ti 1.5 eV too high. So a change in the barrier for electrons between insulators was no better than predicting none.", "caveats": ["By our own rule, a cell is partly crystallised if its cations' strongest Bragg peak is over half a perfect crystal's. Glassy ones have 0.15 to 0.4 of it, and some lie between.", "The hybrid's gaps of these glasses can miss those of real films by about 2 eV either way. Silica's is 9.9 eV against a measured 8.9 (Afanas'ev and Stesmans, 2000), and MgO's barriers on GaN are 2.3 eV for holes and 0.1 for electrons, against a measured 1.2 and 2.8 (Supardan and colleagues, 2019)."], "quench_ps": 13.8, "partly_crystallised": false, "density_g_cm3": 4.884, "optical_permittivity_zz": 3.926, "gap_ev": {"r2scan": 4.088, "hse06": 5.337, "dielectric_dependent_pbe0": 5.956, "dielectric_dependent_pbe0_with_vibrations": 5.504}, "cations": {"Ti": {"anions_around": 4.75, "median_bond_angstrom": 1.895}, "Y": {"anions_around": 6.278, "median_bond_angstrom": 2.287}}, "largest_force_left_ev_angstrom": 0.019, "structure_from_learned_potential": {"lattice_angstrom": [[11.437, 0.0, 0.0], [0.0, 11.437, 0.0], [0.0, 0.0, 11.437]], "sites_fractional": [["O", 0.7276, 0.1862, 0.432], ["Y", 0.4076, 0.5235, 0.681], ["Y", 0.6318, 0.2899, 0.3089], ["O", 0.3917, 0.7424, 0.6153], ["Y", 0.874, 0.0941, 0.3227], ["O", 0.1162, 0.9885, 0.6102], ["O", 0.2422, 0.769, 0.3636], ["Y", 0.6078, 0.9703, 0.3115], ["O", 0.0338, 0.7854, 0.1967], ["O", 0.576, 0.1548, 0.6803], ["Y", 0.3389, 0.1119, 0.2718], ["O", 0.7814, 0.6335, 0.4417], ["O", 0.9254, 0.7984, 0.9606], ["O", 0.6939, 0.1112, 0.2244], ["Y", 0.3388, 0.805, 0.8047], ["Y", 0.5198, 0.0725, 0.8455], ["O", 0.1662, 0.9612, 0.9146], ["O", 0.7862, 0.4971, 0.7063], ["Y", 0.8421, 0.7636, 0.3152], ["O", 0.7029, 0.7375, 0.9524], ["O", 0.7171, 0.3343, 0.1416], ["Y", 0.7705, 0.1301, 0.0462], ["O", 0.0448, 0.9638, 0.3767], ["Y", 0.0619, 0.704, 0.8303], ["O", 0.2169, 0.2581, 0.3444], ["O", 0.7986, 0.9297, 0.4324], ["O", 0.7995, 0.2599, 0.8907], ["O", 0.2181, 0.7006, 0.9543], ["O", 0.0153, 0.4531, 0.5257], ["O", 0.9226, 0.2891, 0.3055], ["Y", 0.1891, 0.082, 0.7612], ["Y", 0.1524, 0.393, 0.6772], ["Y", 0.7989, 0.8851, 0.8355], ["O", 0.2954, 0.0264, 0.4364], ["O", 0.8246, 0.6278, 0.1721], ["O", 0.4568, 0.653, 0.8309], ["O", 0.1904, 0.967, 0.1772], ["Y", 0.1373, 0.332, 0.1775], ["O", 0.0262, 0.2448, 0.7767], ["Y", 0.9565, 0.9001, 0.5632], ["Y", 0.3093, 0.015, 0.0265], ["O", 0.8019, 0.2384, 0.6605], ["O", 0.2935, 0.4304, 0.8076], ["O", 0.95, 0.1391, 0.4987], ["O", 0.0023, 0.728, 0.462], ["Y", 0.8806, 0.316, 0.4923], ["Ti", 0.8862, 0.1643, 0.7857], ["O", 0.5211, 0.4898, 0.3454], ["Y", 0.4157, 0.6589, 0.292], ["Y", 0.6417, 0.3543, 0.6528], ["Y", 0.1287, 0.5767, 0.4162], ["O", 0.916, 0.7646, 0.7075], ["Y", 0.374, 0.5819, 0.9871], ["Y", 0.1207, 0.6123, 0.1075], ["O", 0.4376, 0.9135, 0.9319], ["Y", 0.4226, 0.1348, 0.5634], ["O", 0.7084, 0.412, 0.459], ["O", 0.5658, 0.7182, 0.3945], ["Y", 0.9049, 0.6, 0.6028], ["Y", 0.5602, 0.7999, 0.5684], ["O", 0.2583, 0.4947, 0.5497], ["O", 0.2797, 0.5289, 0.3053], ["O", 0.9077, 0.0511, 0.9081], ["O", 0.6714, 0.9915, 0.9463], ["Y", 0.7193, 0.0719, 0.574], ["Y", 0.3504, 0.3091, 0.9635], ["O", 0.984, 0.3487, 0.0563], ["O", 0.5636, 0.4429, 0.7992], ["Ti", 0.6346, 0.5628, 0.4458], ["O", 0.1793, 0.7756, 0.7049], ["Y", 0.3596, 0.387, 0.4143], ["Y", 0.9276, 0.4212, 0.8833], ["Y", 0.0203, 0.9462, 0.0397], ["Ti", 0.134, 0.8685, 0.289], ["Y", 0.6314, 0.3753, 0.9738], ["Y", 0.2582, 0.8648, 0.5508], ["O", 0.6631, 0.8062, 0.7216], ["O", 0.4474, 0.7035, 0.1151], ["O", 0.4638, 0.2147, 0.368], ["O", 0.8523, 0.0132, 0.6966], ["Y", 0.6556, 0.6182, 0.7968], ["O", 0.77, 0.5224, 0.9525], ["O", 0.2726, 0.1988, 0.107], ["Y", 0.1337, 0.1315, 0.4739], ["O", 0.2334, 0.2157, 0.616], ["O", 0.4714, 0.4341, 0.0434], ["O", 0.4583, 0.9797, 0.1847], ["O", 0.0488, 0.5068, 0.2513], ["Ti", 0.8331, 0.6613, 0.0196], ["O", 0.5849, 0.5846, 0.5959], ["O", 0.3321, 0.1395, 0.8745], ["O", 0.5529, 0.9836, 0.5016], ["O", 0.2258, 0.4569, 0.061], ["Y", 0.8768, 0.43, 0.1846], ["O", 0.9811, 0.5852, 0.9865], ["O", 0.7018, 0.8476, 0.2057], ["Y", 0.5737, 0.845, 0.0572], ["O", 0.922, 0.0612, 0.145], ["O", 0.5383, 0.2121, 0.9652], ["O", 0.0335, 0.5277, 0.7563], ["O", 0.4615, 0.3535, 0.5764], ["O", 0.3549, 0.9829, 0.6887]]}, "structure_after_r2scan": {"lattice_angstrom": [[11.619, 0.13, -0.13], [0.13, 11.172, 0.24], [-0.13, 0.24, 11.492]], "sites_fractional": [["O", 0.7292, 0.19, 0.4277], ["Y", 0.4049, 0.5263, 0.6815], ["Y", 0.6293, 0.2861, 0.2982], ["O", 0.3875, 0.7367, 0.6246], ["Y", 0.8693, 0.0918, 0.3226], ["O", 0.1171, 0.993, 0.6122], ["O", 0.2406, 0.7825, 0.3767], ["Y", 0.609, 0.9524, 0.3168], ["O", 0.041, 0.7768, 0.2049], ["O", 0.5743, 0.1563, 0.6786], ["Y", 0.3444, 0.1112, 0.2781], ["O", 0.7768, 0.6398, 0.4411], ["O", 0.9326, 0.7937, 0.9618], ["O", 0.6866, 0.1047, 0.2255], ["Y", 0.3384, 0.8033, 0.813], ["Y", 0.5172, 0.0683, 0.8439], ["O", 0.1672, 0.9638, 0.9181], ["O", 0.7873, 0.5001, 0.7106], ["Y", 0.8499, 0.7626, 0.3127], ["O", 0.7108, 0.7332, 0.9504], ["O", 0.7237, 0.3249, 0.1369], ["Y", 0.7644, 0.1197, 0.0461], ["O", 0.044, 0.9714, 0.3772], ["Y", 0.0646, 0.7003, 0.8329], ["O", 0.2206, 0.2644, 0.3396], ["O", 0.7977, 0.9295, 0.4321], ["O", 0.7967, 0.2573, 0.8853], ["O", 0.2227, 0.7004, 0.9615], ["O", 0.0107, 0.4527, 0.523], ["O", 0.9237, 0.2833, 0.3073], ["Y", 0.1895, 0.0846, 0.7614], ["Y", 0.1516, 0.3969, 0.6708], ["Y", 0.8015, 0.8828, 0.8354], ["O", 0.2929, 0.0345, 0.4445], ["O", 0.8359, 0.6234, 0.1718], ["O", 0.4602, 0.6493, 0.8426], ["O", 0.1874, 0.9686, 0.1777], ["Y", 0.1419, 0.3207, 0.1658], ["O", 0.0212, 0.2425, 0.7737], ["Y", 0.9563, 0.9105, 0.5636], ["Y", 0.3115, 0.0085, 0.0319], ["O", 0.797, 0.2408, 0.6545], ["O", 0.293, 0.426, 0.7998], ["O", 0.9464, 0.1331, 0.503], ["O", 0.9999, 0.728, 0.463], ["Y", 0.8745, 0.3162, 0.4884], ["Ti", 0.8828, 0.1633, 0.7831], ["O", 0.5075, 0.5184, 0.3507], ["Y", 0.408, 0.6906, 0.2967], ["Y", 0.638, 0.3585, 0.6482], ["Y", 0.1198, 0.5769, 0.4072], ["O", 0.9185, 0.7672, 0.7087], ["Y", 0.3826, 0.5828, 0.0046], ["Y", 0.131, 0.608, 0.1136], ["O", 0.4399, 0.9092, 0.9379], ["Y", 0.4188, 0.1427, 0.5637], ["O", 0.6976, 0.4176, 0.4546], ["O", 0.5606, 0.7467, 0.3982], ["Y", 0.9047, 0.6037, 0.6039], ["Y", 0.5484, 0.8068, 0.5764], ["O", 0.2528, 0.5016, 0.539], ["O", 0.2711, 0.5592, 0.2867], ["O", 0.9043, 0.0456, 0.909], ["O", 0.6717, 0.9848, 0.9437], ["Y", 0.7132, 0.0729, 0.5727], ["Y", 0.3565, 0.3077, 0.9602], ["O", 0.9874, 0.3289, 0.0502], ["O", 0.564, 0.4414, 0.7952], ["Ti", 0.6304, 0.575, 0.4451], ["O", 0.1808, 0.776, 0.7136], ["Y", 0.3589, 0.4024, 0.4047], ["Y", 0.9283, 0.4162, 0.8777], ["Y", 0.0214, 0.9449, 0.0388], ["Ti", 0.1303, 0.8733, 0.2928], ["Y", 0.6352, 0.3697, 0.9691], ["Y", 0.2538, 0.8664, 0.5572], ["O", 0.6629, 0.8108, 0.7209], ["O", 0.4575, 0.7045, 0.1215], ["O", 0.4615, 0.2272, 0.3647], ["O", 0.8499, 0.0143, 0.6964], ["Y", 0.6566, 0.6179, 0.7976], ["O", 0.7775, 0.5137, 0.957], ["O", 0.2826, 0.1926, 0.1061], ["Y", 0.1297, 0.1412, 0.4703], ["O", 0.2285, 0.22, 0.6133], ["O", 0.4798, 0.4247, 0.0461], ["O", 0.4532, 0.9677, 0.1974], ["O", 0.0532, 0.4899, 0.2442], ["Ti", 0.8433, 0.6545, 0.0189], ["O", 0.5839, 0.5895, 0.5952], ["O", 0.3334, 0.1377, 0.8753], ["O", 0.5497, 0.9922, 0.5002], ["O", 0.2343, 0.4499, 0.0587], ["Y", 0.8835, 0.4195, 0.1718], ["O", 0.988, 0.5738, 0.9888], ["O", 0.706, 0.8411, 0.2045], ["Y", 0.5844, 0.8361, 0.0556], ["O", 0.9108, 0.0402, 0.1489], ["O", 0.5436, 0.205, 0.9631], ["O", 0.0327, 0.5277, 0.7531], ["O", 0.4553, 0.3592, 0.5728], ["O", 0.3581, 0.9819, 0.6919]]}, "run_times": ["r²SCAN and HSE06 on the channel's crystal in our DFT code (8 atoms): 8 s on 16 vCPUs (Intel Xeon).", "melt, quench and vibrations of the glass with PET-MAD, 6 runs (102 atoms): 833 to 969 s each on 4 vCPUs (Intel Xeon).", "r²SCAN relaxation of the glass in our DFT code, 6 runs (102 atoms): 126 to 508 s each on 16 vCPUs (AMD EPYC, Intel Xeon).", "levels of the glass in our DFT code, once with HSE06 and twice with dielectric-dependent PBE0, 6 runs (102 atoms): 222 to 388 s each on 16 vCPUs (AMD EPYC, Intel Xeon).", "melt and quench of the insulator on the channel with PET-MAD, 10 runs (272 atoms): 815 to 1,704 s each on 16 vCPUs (AMD EPYC, Intel Xeon).", "r²SCAN relaxation of the stack in our DFT code, 10 runs (368 atoms): 173 to 421 s each on 16 vCPUs (AMD EPYC, Intel Xeon)."]}